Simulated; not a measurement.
{"formula": "V3CrIn2C2", "space_group": "P3m1", "property": "plasma frequency and Fermi velocity", "method": {"name": "r²SCAN", "program": "The DFT code and BoltzTraP2 26.3.1", "known_error": "In our tests on 28 metals, its plasma frequencies missed the measured ones by 13% in the median and were mostly too high, most of all in the magnets Fe and FeSn, at 1.7 and 2.6 times the measured."}, "notes": ["BoltzTraP2 interpolated the bands from 836 irreducible k-points. The sums over the Fermi surface are at 300 K, without spin–orbit coupling. The plasma frequency is Drude's, unscreened. All electrons are taken to have one mean free path λ, which isn't calculated. Correlations that make electrons heavier are left out.", "These are the figures of the magnetic order that is given, and can change much with that order.", "The remaining notes are on the crystal's structure and ground state.", "r²SCAN puts the magnetic metals Cr, Fe and Co too low in energy beside many of their compounds, so one that has been made can seem unstable, most of all where that element is among its competing phases.", "r²SCAN can give a metal moments that are too large, or that the real one lacks, and can choose the wrong order."], "caution": "The crystal's structure or ground state is in some doubt; see the notes after the results.", "structure": {"cell": {"a": 3.038, "c": 13.421}, "sites": [["V", "1a", 0, 0, 0], ["V", "1a", 0, 0, 0.3467], ["V", "1b", "1/3", "2/3", 0.5007], ["Cr", "1b", "1/3", "2/3", 0.8499], ["In", "1a", 0, 0, 0.6748], ["In", "1b", "1/3", "2/3", 0.1736], ["C", "1c", "2/3", "1/3", 0.424], ["C", "1c", "2/3", "1/3", 0.9203]], "relaxed_in": "r²SCAN", "starting_structure": "a calculated one from the Open Quantum Materials Database"}, "values": {"plasma_frequency_eV": 2.24, "rms_fermi_velocity_1e5_m_per_s": 2.66, "resistivity_times_mean_free_path_1e-16_ohm_m2": 28.1, "lowest_plasma_frequency_eV": 0.77, "highest_plasma_frequency_eV": 2.69, "resistivity_times_mean_free_path_along_best_axis_1e-16_ohm_m2": 19.5, "resistivity_times_mean_free_path_along_worst_axis_1e-16_ohm_m2": 240}, "ground_state": {"method": "r²SCAN", "program": "dft", "energy_above_hull_meV_per_atom": 65, "magnetic_order": "antiferromagnetic", "kind_of_order_is_decided_in_this_method": false}, "notes_on_the_results": {"notes": ["The plasma frequency is 2.69 eV in the ab plane and 0.77 along c, with a root mean square of 2.24. On their own k-mesh, these sums have 0.37 states per eV and atom at the Fermi level.", "The resistivity times λ is 19.5 × 10⁻¹⁶ Ω m² in the ab plane and 240 along c, with a harmonic mean of 28.1.", "The remaining notes are on the crystal's structure and ground state.", "The magnetic order is undecided, since the lowest states are too close to rank with confidence."]}, "run_times": {"this_property": ["r²SCAN single point with band energies, 8 runs (16 atoms, 512 k-points, spin-polarised): from 23 s (bands at 122 k-points) to 2.1 min (bands at 348 k-points) on 16 vCPUs, summing to 10 min.", "BoltzTraP2, band interpolation and Boltzmann transport, 4 runs (16 atoms, 18 bands): from 7 s (48 irreducible k-points) to 18 s (836 irreducible k-points) on 4 vCPUs (Intel Xeon), summing to 42 s.", "Together these used 2.8 vCPU-hours."]}}